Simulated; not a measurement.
{"formula": "BaLaZnRuO6", "space_group": "I-4", "property": "electric field gradients and quadrupole couplings", "method": {"name": "r²SCAN", "program": "dft", "known_error": "In our tests on 74 crystals, none a known magnet or with a U, 83 quadrupole couplings lay typically 10% from the measured ones, but small ones can be far off, and in four salts with nearly degenerate d orbitals Fe's Mössbauer splittings were mostly 1.6 to 3 times too large."}, "notes": ["The gradients are for atoms at rest. Vzz is the tensor's principal value of largest size. A coupling is the size of eQVzz/h, for the isotope's tabulated quadrupole moment Q (Stone, IAEA, INDC(NDS)-0833, 2021). A site's number counts its element's sites in the structure's order.", "The gradients are those of the magnetic state, whose order, uneven filling of the orbitals or slight distortion can give a site a gradient or an asymmetry that the structure's symmetry forbids. Where it makes a site's atoms differ, the largest is given. An NQR line leaves out the hyperfine field of that order, which would split it.", "The remaining notes are on the crystal's structure and ground state.", "r²SCAN can choose the wrong magnetic order, or give one to a crystal that really has none."], "caution": "The crystal's structure or ground state is in some doubt; see the notes after the results.", "values": {"sites": {"Ba": {"Vzz_1e21_V_per_m2": -6.7, "asymmetry": 0.04, "isotope": "137Ba", "quadrupole_coupling_size_MHz": 38.2, "highest_NQR_line_MHz": 19.1}, "La": {"Vzz_1e21_V_per_m2": -13.6, "asymmetry": 0.01, "Vzz_axis": "along c", "isotope": "139La", "quadrupole_coupling_size_MHz": 67.9, "highest_NQR_line_MHz": 14.6}, "Zn": {"Vzz_1e21_V_per_m2": 1.12, "asymmetry": 0.05, "isotope": "67Zn", "quadrupole_coupling_size_MHz": 3.31, "highest_NQR_line_MHz": 0.992}, "Ru": {"Vzz_1e21_V_per_m2": -0.55, "asymmetry": 0.13, "isotope": "101Ru", "quadrupole_coupling_size_MHz": 6.09, "highest_NQR_line_MHz": 1.82}, "O1": {"Vzz_1e21_V_per_m2": 7.44, "asymmetry": 0.48, "isotope": "17O", "quadrupole_coupling_size_MHz": 4.61, "highest_NQR_line_MHz": 1.33}, "O2": {"Vzz_1e21_V_per_m2": 7.64, "asymmetry": 0.36, "isotope": "17O", "quadrupole_coupling_size_MHz": 4.73, "highest_NQR_line_MHz": 1.38}}}, "structure": {"cell": {"a": 5.602, "c": 8.131}, "sites": [["Ba", "2a", 0, 0, 0], ["La", "2b", 0, 0, 0.5], ["Zn", "2c", 0, 0.5, 0.25], ["Ru", "2d", 0, 0.5, 0.75], ["O", "4f", 0, 0.5, 0.5089], ["O", "8g", 0.1961, 0.2112, 0.7329]], "relaxed_in": "r²SCAN", "starting_structure": "a calculated one from the Materials Project"}, "ground_state": {"method": "r²SCAN", "program": "dft", "energy_above_hull_meV_per_atom": 21, "magnetic_order": "antiferromagnetic"}, "notes_on_the_results": {"notes": ["The remaining notes are on the crystal's structure and ground state.", "Without a U, the gap in r²SCAN of a compound with moments on an open d shell can be several times too narrow.", "The ground state leaves out spin–orbit coupling, which is strong on Ru, and can change or remove the moments, and with them the order and any gap."]}, "run_times": {"this_property": ["r²SCAN single point with electric field gradients (20 atoms, 216 k-points, spin-polarised): 58 s on 16 vCPUs (AMD EPYC)."]}}